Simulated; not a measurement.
{"subject": "Diffusion of one Mn adatom at a B step (with a triangular microfacet) of Ru(0001)", "series": ["Adatoms at a B step (with a triangular microfacet) of Ru(0001), in which the adatom changes", "Mn adatoms at a B step (with a triangular microfacet) of metals' close-packed faces, in which the substrate's metal changes"], "substrate": "The cell has Ru₁₀₈ and one adatom, in 8.07 × 19.12 Å at 90°, and is 24.6 Å high. It was cut from the hcp crystal (a = 2.691 Å in PBEsol, and r²SCAN+rVV10's c/a of 1.577), with close-packed rows along x, and its lowest 54 atoms are held. The slab is the vicinal (1 0 -1 8) face, whose straight steps have no kinks and lie only four or five rows apart. The clean slab was relaxed in each semilocal method, also from one random shake, which found nothing lower by over 0.02 eV. No other reconstruction was tried, whatever the real face does.", "method": {"PBEsol": "Plane-wave PAW in the DFT code, with a cutoff of 420 eV (the middle of a smooth one), 4 × 2 k-points shifted off Γ, Gaussian smearing of 0.15 eV extrapolated to zero, and a dipole correction. Spin is collinear, with a free moment. Each site and saddle is converged to 0.03 eV/Å on DFT's own forces, and each saddle's DFT curvature along its path is negative or nearly zero, unless a doubt says otherwise. Forces had an SCF tolerance of 1e-6 eV an atom, which is looser than the default. Each energy had the default, and the program's search for lower electronic states. In a magnetic slab that search keeps the order of the slab's moments.", "r²SCAN+rVV10": "Converged in the same way at its own lattice constant (+0.2%), with a cutoff of 510 eV. Its points began at PBEsol's, and it had no search of its own for other sites or paths.", "RPBE": "Converged in the same way at its own lattice constant (+1.6%), with a cutoff of 420 eV. Its points began at PBEsol's, and it had no search of its own for other sites or paths.", "search": "The learned potential PET-OMat-S v1.0.0, corrected to this case's 65 PBEsol points, proposed the structures. From 17 unlike places it found 8 sites and traced 7 paths between sites, and 3 exchanges with one surface atom, of which DFT followed the lowest if it came within about 0.6 eV of the hops. Every energy here is DFT's, but which sites a saddle joins, and the stability of each point in other directions, rest on that corrected potential.", "left_out": "The energies have no zero-point or thermal part, and no spin–orbit coupling. The cell is neutral, and the surface has no defects but those named."}, "known_errors": ["Against 5 measured barriers along steps, r²SCAN+rVV10's median error is 35% (0.27 eV), and against 10 measured Ehrlich–Schwoebel barriers it is 0.15 eV (120% of their mean size), with 0.68 eV the worst. PBEsol's are 39% and 136%, and RPBE's 30% and 98%. Always guessing the median measured value would err by 18% and 0.05 eV (44%), so both miss our marks. It was noticed afterwards that one measured descent probably counts from a trap at the step's brink. Counted so, r²SCAN+rVV10's median error falls to 0.10 eV (85%), which still misses. Real steps have kinks, at which descent can be easier. On flat faces, mostly of metals, r²SCAN+rVV10's barriers have a median error of 26% against 87 measurements, which misses our mark of 20%.", "Against 26 measured adsorption energies of metal atoms, nearly all on metals, r²SCAN+rVV10's median error is 26% (0.53 eV; always guessing the measured median gives 15%), and it binds too strongly in 21. That misses our mark of 10%.", "A harder search from other starts, begun on another potential, was made for 7 random cases of this sort (1 slower one had not ended, and may do worse). It changed none of 27 barriers by over 0.03 eV, and 1 more had a value in only one of the searches. Rearranged structures are only met by chance, and it met one over 0.1 eV below the usual search's lowest in none of those cases.", "In 4 random cases at steps, one more layer with a finer k-mesh and more vacuum changed barriers by a mean of 0.02 eV (4% of their mean size) and at most 0.05 eV, and adsorption energies by a mean of 0.01 eV (1% or less of their mean size) and at most 0.01 eV. It changed one case's Ehrlich–Schwoebel barriers by more, from +0.09 to -0.06 eV by a hop, and from -0.07 to -0.16 by exchange. Wider terraces weren't tried. "], "meanings": "An adsorption energy is from the clean slab and the free atom, and is negative where the atom binds. The terrace's hop runs along the step, between the first and second rows behind the edge's own. A barrier for descending counts from the lowest site at the brink, or from the terrace's if the brink has none. An Ehrlich–Schwoebel barrier is the descent's saddle less that of the terrace's hop. In an exchange the adatom takes the place of an atom of the edge, and pushes it out to the step's foot. Exchange on the terrace and along the foot isn't covered, though on some (100) faces it is the terrace's easier move.", "doubts": ["Some of these results are doubtful; see the notes after them."], "energies_eV": {"barrier for hopping on the terrace": {"PBEsol": 0.205, "r²SCAN+rVV10": 0.154, "RPBE": 0.159}, "barrier for hopping along the step's foot": {"PBEsol": 0.331, "r²SCAN+rVV10": 0.259, "RPBE": 0.269}, "barrier for descending by a hop": {"PBEsol": 0.665, "r²SCAN+rVV10": 0.67, "RPBE": 0.577}, "Ehrlich–Schwoebel barrier, by a hop": {"PBEsol": 0.597, "r²SCAN+rVV10": 0.662, "RPBE": 0.539}, "barrier for descending by exchange": {"PBEsol": 0.903, "r²SCAN+rVV10": 0.951, "RPBE": 0.891}, "Ehrlich–Schwoebel barrier, by exchange": {"PBEsol": 0.834, "r²SCAN+rVV10": 0.943, "RPBE": 0.854}, "energy at the step's foot, from the terrace": {"PBEsol": -0.608, "r²SCAN+rVV10": -0.509, "RPBE": -0.455}, "adsorption energy at the step's foot": {"PBEsol": -4.496, "r²SCAN+rVV10": -4.074, "RPBE": -3.432}}, "agreement_between_methods": ["The barrier for hopping along the step's foot spans 0.072 eV among these 3 methods, or 25% of their mean size.", "The adsorption energy at the step's foot spans 1.064 eV among these 3 methods, or 27% of their mean size.", "Of descent by a hop and descent by exchange, descent by a hop is lower in PBEsol, r²SCAN+rVV10 and RPBE.", "They agree on the sign of each energy that more than one of them gives."], "rates_per_second": {"about": "At 25, 100, 250 and 400 °C, for crossing one copy of that saddle from the site that its barrier counts from, by transition-state theory with no tunnelling or recrossing. Every method takes PBEsol's prefactors, which treat the adatom alone, on a held slab, as a quantum harmonic oscillator. The prefactors haven't been checked against measurements, and an error of 0.1 eV in a barrier changes a rate 49-fold at 25 °C and 5.6-fold at 400 °C.", "hopping on the terrace": {"prefactor": "2.5e12, 2.5e12, 2.5e12, 2.5e12 (from vibrations of 2.9, 3.0 and 5.4 THz at the site, and 3.2 and 5.8 THz across the saddle)", "note": "The barrier is under 3 kT from 400 °C in r²SCAN+rVV10 and RPBE. The motion is then no longer by separate hops, and the rate is only a scale.", "PBEsol": "8.7e8, 4.3e9, 2.7e10, 7.4e10", "r²SCAN+rVV10": "6.3e9, 2.1e10, 8.3e10, 1.8e11", "RPBE": "5.2e9, 1.8e10, 7.4e10, 1.6e11", "fastest_over_slowest": "7.3, 4.9, 3.1, 2.4"}, "hopping along the step's foot": {"prefactor": "1.9e12, 1.9e12, 1.9e12, 1.9e12 (from vibrations of 2.2, 4.1 and 5.6 THz at the site, and 4.8 and 5.6 THz across the saddle)", "PBEsol": "4.8e6, 6.4e7, 1.2e9, 6.3e9", "r²SCAN+rVV10": "8.0e7, 6.0e8, 6.1e9, 2.2e10", "RPBE": "5.4e7, 4.4e8, 4.9e9, 1.8e10", "fastest_over_slowest": "16, 9.4, 4.9, 3.5"}, "descending by a hop": {"prefactor": "2.5e12, 2.5e12, 2.4e12, 2.4e12 (from vibrations of 2.6, 3.0 and 5.6 THz at the site, and 3.6 and 5.0 THz across the saddle)", "PBEsol": "1.4e1, 2.6e3, 9.6e5, 2.6e7", "r²SCAN+rVV10": "1.2e1, 2.2e3, 8.6e5, 2.4e7", "RPBE": "4.4e2, 4.0e4, 6.8e6, 1.2e8", "fastest_over_slowest": "37, 18, 7.9, 5"}, "descending by exchange": {"prefactor": "2.5e12, 2.5e12, 2.5e12, 2.5e12 (assumed to be that for hopping on the terrace, so these rates may be tenfold off or more)", "PBEsol": "1.4e-3, 1.6e0, 5.1e3, 4.4e5", "r²SCAN+rVV10": "2.1e-4, 3.6e-1, 1.7e3, 1.9e5", "RPBE": "2.2e-3, 2.3e0, 6.6e3, 5.4e5", "fastest_over_slowest": "10, 6.5, 3.8, 2.8"}}, "sites_and_saddles_in_PBEsol": {"terrace site": {"nearest_neighbours_A": "2 Ru at 2.45, 1 Ru at 2.47", "distance_beyond_the_edge's_row_A": -3.77, "height_over_the_edge's_row_A": 1.9, "most_displaced_atom_of_the_slab": "Ru, by 0.07 Å", "adatom's_Bader_charge_e": 0.48, "adatom's_Hirshfeld_moment_muB": 3.92, "cell's_moment_muB": 3.58, "change_in_the_work_function_eV": -0.33, "atoms_around_the_adatom_A": "Mn 0.00 0.00 0.00; Ru 1.39 -0.39 -1.98; Ru -1.39 -0.39 -1.98; Ru 0.00 2.00 -1.45; Ru 0.00 -2.62 -2.50; Ru 2.69 1.94 -1.48; Ru -2.69 1.94 -1.48; Ru 0.00 0.87 -3.81"}, "saddle on the terrace": {"energy_over_the_terrace_site_eV": 0.205, "nearest_neighbours_A": "1 Ru at 2.42, 1 Ru at 2.44, 1 Ru at 2.78", "distance_beyond_the_edge's_row_A": -3.23, "height_over_the_edge's_row_A": 1.99, "most_displaced_atom_of_the_slab": "Ru, by 0.06 Å", "adatom's_Bader_charge_e": 0.5, "adatom's_Hirshfeld_moment_muB": 4.17, "cell's_moment_muB": 4.0, "change_in_the_work_function_eV": -0.38, "adatom's_rough_share_of_the_motion_along_the_path": 0.98, "atoms_around_the_adatom_A": "Mn 0.00 0.00 0.00; Ru -0.40 -0.91 -2.21; Ru 1.00 1.48 -1.67; Ru -1.71 1.43 -1.66; Ru 2.31 -0.87 -2.18; Ru -0.37 3.60 -1.22; Ru -3.07 -0.87 -2.20; Ru 0.97 0.36 -4.03"}, "site at the brink": {"energy_over_the_terrace_site_eV": 0.136, "nearest_neighbours_A": "2 Ru at 2.46, 1 Ru at 2.49", "distance_beyond_the_edge's_row_A": -1.51, "height_over_the_edge's_row_A": 1.93, "most_displaced_atom_of_the_slab": "Ru, by 0.06 Å", "adatom's_Bader_charge_e": 0.47, "adatom's_Hirshfeld_moment_muB": 3.96, "cell's_moment_muB": 3.4, "change_in_the_work_function_eV": -0.34, "atoms_around_the_adatom_A": "Mn 0.00 0.00 0.00; Ru 1.39 -0.30 -2.00; Ru -1.39 -0.30 -2.00; Ru 0.00 1.94 -1.55; Ru 0.00 -2.56 -2.52; Ru 2.70 1.90 -1.53; Ru -2.70 1.90 -1.53; Ru 0.00 0.93 -3.82"}, "saddle of the descent by a hop": {"energy_over_the_terrace_site_eV": 0.802, "nearest_neighbours_A": "2 Ru at 2.33", "distance_beyond_the_edge's_row_A": 0.95, "height_over_the_edge's_row_A": 1.61, "most_displaced_atom_of_the_slab": "Ru, by 0.09 Å", "adatom's_Bader_charge_e": 0.4, "adatom's_Hirshfeld_moment_muB": 3.87, "cell's_moment_muB": 2.93, "change_in_the_work_function_eV": -0.33, "adatom's_rough_share_of_the_motion_along_the_path": 0.99, "atoms_around_the_adatom_A": "Mn 0.00 0.00 0.00; Ru 1.43 -0.55 -1.76; Ru -1.43 -0.55 -1.76; Ru 0.00 -2.74 -2.24; Ru 0.00 0.78 -3.51; Ru 4.04 -0.58 -1.79; Ru -2.69 -2.75 -2.26; Ru 2.69 -2.75 -2.26"}, "saddle of the descent by exchange": {"energy_over_the_terrace_site_eV": 1.039, "nearest_neighbours_A": "1 Ru at 2.24, 2 Ru at 2.39", "distance_beyond_the_edge's_row_A": -0.77, "height_over_the_edge's_row_A": 1.2, "most_displaced_atom_of_the_slab": "Ru, by 1.13 Å, with its neighbours 1 Mn at 2.24, 2 Ru at 2.47 Å", "adatom's_Bader_charge_e": 0.43, "adatom's_Hirshfeld_moment_muB": 3.19, "cell's_moment_muB": 2.81, "change_in_the_work_function_eV": -0.12, "adatom's_rough_share_of_the_motion_along_the_path": 0.36, "atoms_around_the_adatom_A": "Mn 0.00 0.00 0.00; Ru 0.00 2.11 -0.74; Ru 1.43 -1.23 -1.47; Ru -1.43 -1.23 -1.47; Ru 2.65 1.05 -0.98; Ru -2.65 1.05 -0.98; Ru 0.00 0.08 -3.27; Ru 1.35 2.39 -2.78; Ru -1.36 2.39 -2.78; Ru 0.00 -3.44 -1.99"}, "site at the step's foot": {"energy_over_the_terrace_site_eV": -0.608, "nearest_neighbours_A": "1 Ru at 2.45, 1 Ru at 2.57, 1 Ru at 2.58, 1 Ru at 2.68, 1 Ru at 2.69", "distance_beyond_the_edge's_row_A": 2.34, "height_over_the_edge's_row_A": -0.07, "most_displaced_atom_of_the_slab": "Ru, by 0.07 Å", "adatom's_Bader_charge_e": 0.5, "adatom's_Hirshfeld_moment_muB": 3.72, "cell's_moment_muB": 3.46, "change_in_the_work_function_eV": -0.11, "atoms_around_the_adatom_A": "Mn 0.00 0.00 0.00; Ru 0.01 -0.98 -2.24; Ru -1.36 1.32 -1.74; Ru 1.38 1.32 -1.73; Ru -1.34 -2.28 -0.43; Ru 1.36 -2.28 -0.43; Ru -2.69 -0.94 -2.18; Ru 2.71 -0.94 -2.18; Ru 0.01 3.61 -1.26; Ru 0.01 1.03 -3.94"}, "saddle along the step's foot": {"energy_over_the_terrace_site_eV": -0.276, "nearest_neighbours_A": "1 Ru at 2.38, 1 Ru at 2.39, 2 Ru at 2.81", "distance_beyond_the_edge's_row_A": 2.31, "height_over_the_edge's_row_A": 0.06, "most_displaced_atom_of_the_slab": "Ru, by 0.10 Å", "adatom's_Bader_charge_e": 0.54, "adatom's_Hirshfeld_moment_muB": 3.87, "cell's_moment_muB": 3.61, "change_in_the_work_function_eV": -0.14, "adatom's_rough_share_of_the_motion_along_the_path": 0.98, "atoms_around_the_adatom_A": "Mn 0.00 0.00 0.00; Ru 0.00 1.41 -1.91; Ru 0.00 -2.33 -0.53; Ru 1.35 -0.90 -2.29; Ru -1.35 -0.90 -2.29; Ru 2.69 1.35 -1.87; Ru -2.69 1.35 -1.87; Ru 2.68 -2.25 -0.55; Ru -2.69 -2.25 -0.55; Ru 1.34 3.66 -1.39; Ru -1.34 3.66 -1.39"}}, "clean_surface": {"work_function_eV": {"PBEsol": 4.85, "r²SCAN+rVV10": 4.81, "RPBE": 4.54}, "largest_Hirshfeld_moment_of_an_atom_muB": {"PBEsol": 0.0, "r²SCAN+rVV10": 0.88, "RPBE": 0.0}}, "free_atom": {"moment_muB": {"PBEsol": 5.0, "r²SCAN+rVV10": 5.0, "RPBE": 5.0}}, "notes_on_the_results": {"doubts": ["The search in PBEsol ended with a site or path that DFT hadn't converged and that might change a barrier.", "For the terrace site, saddle on the terrace, site at the brink, saddle of the descent by a hop, saddle of the descent by exchange and site at the step's foot, the program warned in r²SCAN+rVV10 that it couldn't confirm the electronic state as the lowest.", "The clean slab is magnetic in r²SCAN+rVV10 (up to 0.88 μB on an atom), but not in PBEsol and RPBE. That magnetism may be an error of the functional, which its values then carry."]}, "run_times": ["r²SCAN+rVV10 relaxation of a bulk metal in the DFT code (2 atoms): 12 s on 8 vCPUs (AMD EPYC).", "r²SCAN+rVV10 relaxation of a clean slab (108 atoms): 201 s on one H100.", "PBEsol relaxation of a bulk metal in the DFT code (2 atoms): 8 s on 8 vCPUs (AMD EPYC).", "PBEsol relaxation of a clean slab, 2 runs (108 atoms): 13 to 35 s each on one H100.", "search for sites and paths on the learned potential PET-OMat-S v1.0.0 (109 atoms): 178 s on 8 vCPUs (Intel Xeon).", "PBEsol single points that steer the search in the DFT code, 8 runs (109 atoms): 16 to 22 s each on one H100.", "search for sites and paths on the learned potential PET-OMat-S v1.0.0, corrected to the DFT points so far, 5 runs (109 atoms): 198 to 618 s each on 8 vCPUs (AMD EPYC, Intel Xeon).", "PBEsol points that settle a minimum, and its search for lower states, in the DFT code, 3 runs (109 atoms): 42 to 44 s each on one H100.", "PBEsol points that settle a saddle, and its search for lower states, in the DFT code, 6 runs (109 atoms): 45 to 235 s each on one H100.", "PBEsol single point of a clean slab, with the search for lower states, in the DFT code (108 atoms): 27 s on one H100.", "PBEsol states of a free atom in the DFT code (1 atoms): 10 s on 8 vCPUs (AMD EPYC).", "PBEsol single points for the adatom's vibrations in the DFT code, 6 runs (109 atoms): 40 to 57 s each on one H100.", "r²SCAN+rVV10 single point of a clean slab, with the search for lower states, in the DFT code (108 atoms): 180 s on one H100.", "r²SCAN+rVV10 states of a free atom in the DFT code (1 atoms): 39 s on 8 vCPUs (AMD EPYC).", "r²SCAN+rVV10 points that settle a minimum, and its search for lower states, in the DFT code, 3 runs (109 atoms): 208 to 233 s each on one H100.", "r²SCAN+rVV10 points that settle a saddle, and its search for lower states, in the DFT code, 4 runs (109 atoms): 161 to 520 s each on one H100.", "RPBE relaxation of a bulk metal in the DFT code (2 atoms): 8 s on 8 vCPUs (AMD EPYC).", "RPBE relaxation of a clean slab, 2 runs (108 atoms): 15 to 30 s each on one H100.", "RPBE single point of a clean slab, with the search for lower states, in the DFT code (108 atoms): 28 s on one H100.", "RPBE states of a free atom in the DFT code (1 atoms): 13 s on 8 vCPUs (AMD EPYC).", "RPBE points that settle a minimum, and its search for lower states, in the DFT code, 3 runs (109 atoms): 42 to 71 s each on one H100.", "RPBE points that settle a saddle, and its search for lower states, in the DFT code, 4 runs (109 atoms): 48 to 162 s each on one H100."]}